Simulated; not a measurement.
{"formula": "SrCrTi(PO4)3", "space_group": "R3c", "property": "altermagnetism and spin splitting", "method": {"name": "r²SCAN+U (U = 1 eV on Cr and 1.4 eV on Ti)", "program": "dft", "known_error": "Its classing of a given order agreed with a second analysis for all 137 antiferromagnets in our tests, and r²SCAN overstated the largest splitting by 40% in the one metal that we set against photoemission (Yang et al., arXiv:2405.12575)."}, "notes": ["In the calculated order, spins are opposed in all of the Cr–Cr pairs at 6.17 Å and in none at 8.47 Å. The real crystal's pattern can be another.", "The remaining notes are on the crystal's structure and ground state.", "In our tests on oxides, the gap in r²SCAN with a U missed measured ones by 0.5 eV on average, and was about as often too wide as too narrow.", "r²SCAN+U can choose the wrong magnetic order, or give one to a crystal that really has none."], "values": {"is_altermagnet": true, "largest_spin_moment_within_a_sphere_μB": 2.4, "wave_type": "g", "mean_splitting_in_the_top_1_eV_of_filled_states_eV": 0.004, "mean_splitting_in_the_bottom_1_eV_of_empty_states_eV": 0.002, "largest_splitting_in_those_filled_states_eV": 0.022, "is_clearly_below_other_sorts_of_order": true, "best_other_order_less_best_altermagnet_meV_per_magnetic_atom": 0.7}, "structure": {"cell": {"a": 8.474, "c": 22.562}, "sites": [["Sr", "6a", 0, 0, 0.0002], ["Cr", "6a", 0, 0, 0.1467], ["Ti", "6a", 0, 0, 0.3496], ["P", "18b", 0.0012, 0.2869, 0.2477], ["O", "18b", 0.0343, 0.1936, 0.9076], ["O", "18b", 0.0394, 0.2102, 0.1925], ["O", "18b", 0.1632, 0.464, 0.9707], ["O", "18b", 0.164, 0.4778, 0.2561]], "relaxed_in": "r²SCAN+U (U = 1 eV on Cr and 1.4 eV on Ti)", "starting_structure": "a guess, made by putting other elements into a known structure and scaling its cell"}, "ground_state": {"method": "r²SCAN+U", "program": "dft", "energy_above_hull_meV_per_atom": 2, "magnetic_order": "antiferromagnetic"}, "notes_on_the_results": {"notes": ["It is an altermagnet, of g-wave type. No translation or inversion takes one spin's atoms to the other's, but a glide reflection does. So the two spins' bands are split, with a sign that changes across four surfaces through Γ. Of the orders that were searched, the best that isn't an altermagnet lies 0.7 meV per Cr higher. That compares the best order of each sort on the structure and k-points of the search's rougher runs, and so leaves out what each gains by relaxing. An order that alternates from cell to cell is no altermagnet. For each of the 3 distinct ways to double the cell, the one that is most like this order was also run, with no atom moved from this order's own relaxed structure. The lowest of those, which alternates across the (012) planes, lies 0.7 meV per Cr higher. The energy that is given for the best other order counts the lowest of the doubled cells too.", "The splittings leave out spin–orbit coupling, and are between each band and the same band of the other spin at its k-point. A mean splitting is over a mesh of 251 k-points that is skewed to keep off the planes where symmetry allows no splitting. The largest splitting found in the top 1 eV of the filled states is 0.022 eV, between −0.87 and −0.85 eV from the valence top, at a point near k = (0.2, 0.4, 0.4). Bands are paired in order of energy, which understates a splitting where they cross. Here k is in the reciprocal axes of the conventional cell."]}, "run_times": {"this_property": ["r²SCAN+U single point with band energies (36 atoms, 108 k-points, bands at 125 k-points, spin-polarised): 2.5 min on 16 vCPUs (AMD EPYC).", "r²SCAN+U single point, 4 runs (spin-polarised): from 29 s (36 atoms, 4×4×4 k-mesh) to 91 s (72 atoms, 32 k-points) on 16 vCPUs (AMD EPYC), summing to 4.1 min.", "Together these used 1.8 vCPU-hours."]}}